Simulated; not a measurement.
{"formula": "Ta2Al4C5", "space_group": "R-3m", "property": "orbital make-up of the electronic states", "method": {"name": "r²SCAN, with Löwdin's projections of the states", "program": "our DFT code", "known_error": "In our tests on 61 crystals, our DFT code and VASP agreed within 0.05 eV on a centre and 1 point on a share nine times in ten, but another choice of orbitals often changes a share by 10 to 60% of itself, and typically moves a centre by 0.1 eV, or by 0.3 for an early metal's d and 0.7 for a metal's p."}, "notes": ["Our DFT code projects the states on free atoms' orbitals, made orthogonal by Löwdin's method, and our own script averages over energy, so counts and shares are approximate.", "A shell's centre is the mean energy of the middle 80% of its filled states, over all its element's atoms, and its marks are the means around their 10% and 90% points. Its count includes its share of the bonds, so a formally empty shell has one too.", "Energies are from the Fermi level, and states are counted down to −17 eV. A shell may have gaps between its marks, so its centre is a mean and needn't be a level. Weight in a distant band can pull a mark far out, and the centre too.", "Densities of states are of both spins, and are converged to about 5%, except beside narrow peaks and in dips. Those at the Fermi level are averaged over about 0.1 eV, so beside a steep edge they take in its tail.", "The rest of the states lies in shells that aren't named, such as most elements' outer s, or in no orbital, as between the atoms. Most metals' empty p shells aren't projected on, so their neighbours' counts and shares take in part of that weight.", "These states are calculated without spin–orbit coupling, which would split Ta 5d."], "structure": {"cell": {"a": 3.262, "c": 40.14}, "sites": [["Ta", "6c", 0, 0, 0.3631], ["Al", "6c", 0, 0, 0.0873], ["Al", "6c", 0, 0, 0.1897], ["C", "3a", 0, 0, 0], ["C", "6c", 0, 0, 0.1351], ["C", "6c", 0, 0, 0.269]], "relaxed_in": "r²SCAN", "starting_structure": "a calculated one from the Alexandria database"}, "values": {"filled_shells": {"Ta 5d": {"electrons_per_atom": 3.7, "centre_eV": null, "lower_mark_eV": null, "upper_mark_eV": -1.1}, "Al 3p": {"electrons_per_atom": 1.5, "centre_eV": null, "lower_mark_eV": null, "upper_mark_eV": -2.0}, "C 2p": {"electrons_per_atom": 3.7, "centre_eV": -3.8, "lower_mark_eV": -6.7, "upper_mark_eV": -1.2}}, "states_at_the_fermi_level_per_eV_per_atom": 0.13, "mean_states_per_eV_per_atom_in_ranges_from_the_fermi_level": {"−1.5 to 0 eV": 0.24, "−0.3 to 0 eV": 0.1, "0 to 0.3 eV": 0.13, "0 to 1.5 eV": 0.14}, "shares_at_the_fermi_level_percent": {"Ta 5d": 53, "C 2p": 40, "Al 3p": 1, "the rest": 6}, "states_at_the_fermi_level_per_eV_per_atom_of_its_element": {"Ta 5d": 0.37, "Al 3p": 0.004, "C 2p": 0.11}}, "ground_state": {"method": "r²SCAN", "program": "our DFT code", "energy_above_hull_meV_per_atom": 44, "magnetic_order": "none"}, "notes_on_the_results": {"notes": ["Part of Ta 5d lies far down, among the s bands, which pull its lower mark down to −10.6 eV, and can pull its centre too, which comes out at −4.80 eV, so neither is given as a value.", "Part of Al 3p lies far down, among the s bands, which pull its lower mark down to −12.7 eV, and can pull its centre too, which comes out at −6.98 eV, so neither is given as a value.", "Within 1.5 eV of the Fermi level the density of states, per eV and atom and averaged over about 0.1 eV, is highest (0.36) at the lower end of that range. Within 1.5 eV of the Fermi level it is lowest (0.098) at −0.15 eV."]}, "run_times": {"this_property": ["Our DFT code, r²SCAN single point with density of states (11 atoms, 13×13×13 k-mesh, 23×23×23 k-mesh for the density of states): 34 s on 16 vCPUs (AMD EPYC)."]}}